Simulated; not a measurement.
{"formula": "LaAg3Ga2", "space_group": "C2/m", "property": "electric field gradients and quadrupole couplings", "method": {"name": "r²SCAN", "program": "dft", "known_error": "In our tests on 74 crystals, 83 quadrupole couplings of various elements lay typically 10% from the measured ones, and within 25% four times in five, though small ones can be far off."}, "notes": ["The gradients are for atoms at rest. Vzz is the tensor's principal value of largest size. A coupling is the size of eQVzz/h, for the isotope's tabulated quadrupole moment Q (Stone, IAEA, INDC(NDS)-0833, 2021). A site's number counts its element's sites in the structure's order."], "caution": "Some of these results are doubtful; see the notes after them.", "values": {"sites": {"La": {"Vzz_1e21_V_per_m2": 3.33, "asymmetry": 0.49, "isotope": "139La", "quadrupole_coupling_size_MHz": 16.6, "highest_NQR_line_MHz": 3.46}, "Ag1": {"Vzz_1e21_V_per_m2": 1.51, "asymmetry": 0.63}, "Ag2": {"Vzz_1e21_V_per_m2": 1.76, "asymmetry": 0.93}, "Ag3": {"Vzz_1e21_V_per_m2": 5.25, "asymmetry": 0.71}, "Ga1": {"Vzz_1e21_V_per_m2": -2.02, "asymmetry": 0.85, "Vzz_axis": "at 51° to its shortest bond (to Ag)", "isotope": "69Ga", "quadrupole_coupling_size_MHz": 8.34, "highest_NQR_line_MHz": 4.64}, "Ga2": {"Vzz_1e21_V_per_m2": -2.49, "asymmetry": 0.2, "Vzz_axis": "at 69° to its shortest bond (to Ga)", "isotope": "69Ga", "quadrupole_coupling_size_MHz": 10.3, "highest_NQR_line_MHz": 5.19}}}, "structure": {"cell": {"a": 16.602, "b": 4.316, "c": 7.725, "beta": 116.24}, "sites": [["La", "4i", 0.1495, 0, 0.0684], ["Ag", "4i", 0.0403, 0, 0.3749], ["Ag", "4i", 0.3155, 0, 0.556], ["Ag", "4i", 0.4032, 0, 0.3164], ["Ga", "4i", 0.1967, 0, 0.6993], ["Ga", "4i", 0.4816, 0, 0.8296]], "relaxed_in": "r²SCAN", "starting_structure": "a calculated one from the Alexandria database"}, "ground_state": {"method": "r²SCAN", "program": "dft", "energy_above_hull_meV_per_atom": 81, "magnetic_order": "none"}, "notes_on_the_results": {"notes": ["At Ga1, a coarser mesh of k-points changes the gradient by 6%.", "By Löwdin's projections, Ga1's p orbital along the axis of Vzz holds 0.90 electrons, and the two across it 0.86 each on average; Ga2's p orbital along the axis of Vzz holds 0.93 electrons, and the two across it 0.86 each on average. These counts move charge from anions to cations, so they compare only between sites with like neighbours, and to about 0.03 electron. In our tests an imbalance of under 0.2 electron followed the gradient poorly.", "At La, Ag1, Ag2 and Ag3, a coarser mesh of k-points may change the gradient by up to a quarter, or by 0.04 × 10²¹ V/m² where it is small.", "Where the asymmetry is near 1, Vzz's sign and axis say little."]}, "run_times": {"this_property": ["r²SCAN single point with electric field gradients, 2 runs (12 atoms): 34 s (384 k-points) and 47 s (972 k-points) on 16 vCPUs (Intel Xeon).", "r²SCAN single point (12 atoms, 384 k-points): 23 s on 16 vCPUs (Intel Xeon).", "Together these used 28 vCPU-minutes."]}}